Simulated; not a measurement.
{"formula": "Mg6AgZn5", "space_group": "Cmmm", "property": "electric field gradients and quadrupole couplings", "method": {"name": "r²SCAN", "program": "dft", "known_error": "In our tests on 74 crystals, 83 quadrupole couplings of various elements lay typically 10% from the measured ones, and within 25% four times in five, though small ones can be far off."}, "notes": ["The gradients are for atoms at rest. Vzz is the tensor's principal value of largest size. A coupling is the size of eQVzz/h, for the isotope's tabulated quadrupole moment Q (Stone, IAEA, INDC(NDS)-0833, 2021). A site's number counts its element's sites in the structure's order."], "caution": "Some of these results are doubtful; see the notes after them.", "structure": {"cell": {"a": 4.597, "b": 13.792, "c": 6.616}, "sites": [["Mg", "4k", 0, 0, 0.253], ["Mg", "8n", 0, 0.3327, 0.2497], ["Ag", "2b", 0.5, 0, 0], ["Zn", "2c", 0.5, 0, 0.5], ["Zn", "4i", 0, 0.1655, 0], ["Zn", "4j", 0, 0.1676, 0.5]], "relaxed_in": "r²SCAN", "starting_structure": "a calculated one from the Alexandria database"}, "values": {"sites": {"Mg1": {"Vzz_1e21_V_per_m2": -0.18, "asymmetry": 0.78, "isotope": "25Mg", "quadrupole_coupling_size_MHz": 0.885, "highest_NQR_line_MHz": 0.242}, "Mg2": {"Vzz_1e21_V_per_m2": -0.21, "asymmetry": 0.35, "isotope": "25Mg", "quadrupole_coupling_size_MHz": 1.0, "highest_NQR_line_MHz": 0.294}, "Ag": {"Vzz_1e21_V_per_m2": -0.5, "asymmetry": 0.88}, "Zn1": {"Vzz_1e21_V_per_m2": 0.32, "asymmetry": 0.43, "Vzz_axis": "along b", "isotope": "67Zn", "quadrupole_coupling_size_MHz": 0.945, "highest_NQR_line_MHz": 0.274}, "Zn2": {"Vzz_1e21_V_per_m2": -0.07, "asymmetry": 0.67, "Vzz_axis": "along a", "isotope": "67Zn", "quadrupole_coupling_size_MHz": 0.193, "highest_NQR_line_MHz": 0.054}, "Zn3": {"Vzz_1e21_V_per_m2": 0.12, "asymmetry": 0.88, "Vzz_axis": "along a", "isotope": "67Zn", "quadrupole_coupling_size_MHz": 0.354, "highest_NQR_line_MHz": 0.095}}}, "ground_state": {"method": "r²SCAN", "program": "dft", "energy_above_hull_meV_per_atom": 56, "magnetic_order": "none"}, "notes_on_the_results": {"notes": ["At Zn1, a coarser mesh of k-points changes the gradient by 12%.", "At Zn2, a coarser mesh of k-points changes the gradient by 13%.", "At Zn3, a coarser mesh of k-points changes the gradient by 28%.", "At Mg1, Mg2 and Ag, a coarser mesh of k-points may change the gradient by up to a quarter, or by 0.04 × 10²¹ V/m² where it is small.", "Where the asymmetry is near 1, Vzz's sign and axis say little."]}, "run_times": {"this_property": ["r²SCAN single point with electric field gradients, 2 runs (12 atoms): 10 s (432 k-points) and 13 s (900 k-points) on 16 vCPUs (AMD EPYC)."]}}